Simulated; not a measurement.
{"formula": "LiBaBiS3", "space_group": "P2_1/m", "property": "spin–orbit splittings at the band edges", "method": {"name": "r²SCAN with spin–orbit coupling", "program": "dft", "known_error": "In our tests on 11 semiconductors with no atom heavier than tellurium, r²SCAN's split-off energies were typically 5% under the measured ones (in Carrier and Wei, arXiv:cond-mat/0403409), while its gaps are usually too narrow, and its spin splittings have had only one test against measurement (Sakano et al., arXiv:1205.3005)."}, "notes": ["The bands, and so the gap, were made self-consistent with spin–orbit coupling, with no atom moved.", "The crystal has an inversion, which with time reversal keeps every level twofold, so no band's spins are split.", "Coordinates of k are in the reciprocal axes of the conventional cell.", "The remaining notes are on the crystal's structure and ground state.", "Without spin–orbit coupling, the gap in r²SCAN+rVV10 of a compound of Pb, Bi or Po can be far wider than the real one, as it is in PbTe and Bi₂Te₃.", "With spin–orbit coupling a gap in r²SCAN+rVV10 is usually too narrow, so it needn't be nearer the real one than the gap without."], "structure": {"cell": {"a": 8.588, "b": 4.126, "c": 8.9, "beta": 104.86}, "sites": [["Li", "2e", 0.0877, 0.25, 0.0926], ["Ba", "2e", 0.1946, 0.25, 0.7432], ["Bi", "2e", 0.6718, 0.25, 0.6613], ["S", "2e", 0.1104, 0.25, 0.369], ["S", "2e", 0.5539, 0.25, 0.3286], ["S", "2e", 0.8009, 0.25, 0.9798]], "relaxed_in": "r²SCAN+rVV10", "starting_structure": "a calculated one from the Alexandria database"}, "values": {"r²SCAN_gap_without_the_coupling_eV": 2.14, "r²SCAN_gap_with_the_coupling_eV": 1.56, "valence_top_at": "zone-boundary point k = (0.5, 0, 0)", "conduction_bottom_at": "zone-boundary point k = (0.5, 0, −0.5)", "valence_spin_splitting_meV": 0, "valence_spin_splitting_coefficient_α_eV_Å": 0, "conduction_spin_splitting_meV": 0, "conduction_spin_splitting_coefficient_α_eV_Å": 0}, "ground_state": {"method": "r²SCAN+rVV10", "program": "dft", "energy_above_hull_meV_per_atom": 25, "magnetic_order": "none"}, "notes_on_the_results": {"notes": ["Without the coupling, the conduction edge at the zone-boundary point k = (0.5, 0, −0.5) has three levels within 907 meV. With it, the second pair of levels there lies 550 meV higher than the first, and the third 1.39 eV higher. The closest fit to one threefold level has a split-off energy of 907 meV, with the reverse of the coupling's sign in p orbitals. That doesn't count as a value, since levels so far apart may be unrelated, and fit by chance.", "Without the coupling, the valence edge isn't a threefold level that lies clear of the other bands, so it gets no split-off energy.", "The remaining notes are on the crystal's structure and ground state.", "The crystal lies 25 meV per atom above another structure of this formula, one built by analogy with a form of LiBaYS₃, in space group Cmcm."]}, "run_times": {"this_property": ["r²SCAN single point, 2 runs (12 atoms): 7 s (36 k-points) and 22 s (144 k-points) on 4 vCPUs (Intel Xeon).", "r²SCAN single point with band energies (12 atoms, 36 k-points, bands at 86 k-points): 15 s on 16 vCPUs (Intel Xeon).", "r²SCAN single point with band energies, 2 runs (12 atoms, 36 k-points): 10 s (bands at 30 k-points) and 28 s (bands at 50 k-points) on 4 vCPUs (Intel Xeon).", "r²SCAN+SOC single point with band energies (12 atoms, 36 k-points, with a search for the band edges over many further k-points): 17 s on 16 vCPUs (Intel Xeon).", "Together these used 13 vCPU-minutes."]}}